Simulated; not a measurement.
{"formula": "NaAuI2", "space_group": "R-3m", "property": "spin–orbit splittings at the band edges", "method": {"name": "r²SCAN with spin–orbit coupling", "program": "dft", "known_error": "In our tests on 11 semiconductors with no atom heavier than tellurium, r²SCAN's split-off energies were typically 5% under the measured ones (in Carrier and Wei, arXiv:cond-mat/0403409), while its gaps are usually too narrow, and its spin splittings have had only one test against measurement (Sakano et al., arXiv:1205.3005)."}, "notes": ["The bands, and so the gap, were made self-consistent with spin–orbit coupling, with no atom moved.", "The crystal has an inversion, which with time reversal keeps every level twofold, so no band's spins are split.", "Coordinates of k are in the reciprocal axes of the conventional cell.", "The remaining notes are on the crystal's structure and ground state.", "In our tests on compounds of Rh, Ir, Pd, Pt or Au with oxygen or a halogen, the gap in r²SCAN+rVV10 was typically 30 to 50% narrower than HSE06's, which may itself be too wide.", "With spin–orbit coupling a gap in r²SCAN+rVV10 is usually too narrow, so it needn't be nearer the real one than the gap without."], "values": {"r²SCAN_gap_without_the_coupling_eV": 2.82, "r²SCAN_gap_with_the_coupling_eV": 2.45, "valence_top_at": "zone-boundary point k = (0, 0, 1.5)", "conduction_bottom_at": "Γ", "valence_spin_splitting_meV": 0, "valence_spin_splitting_coefficient_α_eV_Å": 0, "conduction_spin_splitting_meV": 0, "conduction_spin_splitting_coefficient_α_eV_Å": 0}, "structure": {"cell": {"a": 4.64, "c": 25.217}, "sites": [["Na", "3a", 0, 0, 0], ["Au", "3b", 0, 0, 0.5], ["I", "6c", 0, 0, 0.3988]], "relaxed_in": "r²SCAN+rVV10", "starting_structure": "a calculated one from the Alexandria database"}, "ground_state": {"method": "r²SCAN+rVV10", "program": "dft", "energy_above_hull_meV_per_atom": 126, "magnetic_order": "none"}, "notes_on_the_results": {"notes": ["Without the coupling, neither edge is a threefold level that lies clear of the other bands, so no split-off energy is given."]}, "run_times": {"this_property": ["r²SCAN single point, 2 runs (4 atoms): 6 s (64 k-points) and 9 s (256 k-points) on 4 vCPUs (Intel Xeon).", "r²SCAN single point with band energies, 2 runs (4 atoms, 64 k-points): 7 s (bands at 6 k-points) and 11 s (bands at 48 k-points) on 4 vCPUs (Intel Xeon).", "r²SCAN+SOC single point with band energies (4 atoms, 64 k-points, with a search for the band edges over many further k-points): 7 s on 16 vCPUs (Intel Xeon).", "Together these used 4.1 vCPU-minutes."]}}